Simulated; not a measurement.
{"formula": "Ni2VGa", "space_group": "Fm-3m", "property": "Raman spectrum", "method": {"name": "harmonic modes at Γ, from force constants by perturbation theory in r²SCAN", "program": "The DFT code, with our own scripts for the modes and their symmetries", "known_error": "In our tests on 8 metals, half of 23 measured Raman lines were met within 2.1%, but three were 13 to 15% off."}, "notes": ["The lines' areas aren't calculated.", "The k-points can move a metal's low modes far: in our tests a denser mesh raised one by half in one metal, and made a large imaginary one real in another."], "caution": "Some of these results are doubtful; see the notes after them.", "structure": {"cell": {"a": 5.741}, "sites": [["Ni", "8c", 0.25, 0.25, 0.25], ["V", "4a", 0, 0, 0], ["Ga", "4b", 0.5, 0.5, 0.5]], "relaxed_in": "r²SCAN", "starting_structure": "a measured one from the Crystallography Open Database"}, "values": {"lines_allowed_by_symmetry": 1, "strongest_line_cm-1": 139, "strongest_line_percent_of_area": null, "strongest_line_efficiency_1e-9_per_cm_per_sr": null, "total_efficiency_1e-9_per_cm_per_sr": null, "lines": [{"frequency_cm-1": 139, "symmetry": "T2g", "kinetic_energy_and_motion": "Ni 100%"}], "optical_modes_by_where_symmetry_allows_them": {"Raman": "T2g", "infrared": "2T1u"}}, "ground_state": {"method": "r²SCAN", "program": "dft", "energy_above_hull_meV_per_atom": 15, "magnetic_order": "none"}, "notes_on_the_results": {"notes": ["In r²SCAN the crystal has no gap, so any laser would be in resonance.", "A separate calculation of its harmonic spectrum, by frozen waves, found no imaginary mode at its own wavevectors."]}, "run_times": {"this_property": ["r²SCAN DFPT Γ-point phonons with their ground state (4 atoms, 16×16×16 k-mesh): 2.6 min on 16 vCPUs (AMD EPYC)."]}}